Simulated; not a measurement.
{"formula": "GeS2", "space_group": "Fdd2", "property": "the formation energy and the cohesive energy", "method": {"name": "the RPA on formation and cohesion, starting from the crystal as relaxed in r²SCAN+rVV10", "program": "VASP 6.6.1", "as_run": ["VASP calculated the energy by the RPA, with exact exchange, on r²SCAN's orbitals, for the structure that r²SCAN+rVV10 relaxed, and moved no atom."], "by_quantity": ["formation energy, cohesive energy: RPA"], "in_general": "Exact exchange plus correlation in the random-phase approximation (RPA), on r²SCAN's orbitals, for the relaxed crystal, its elements and most free atoms, without vibrations. It takes metals and magnets. In our tests it missed 41 measured formation enthalpies by 0.05 eV per atom on average, and r²SCAN by 0.07. Twelve light insulators' cohesive energies were 0.1 to 0.4 eV per atom below the measurements in Goldzak et al. (2022). VASP gives the exchange and correlation energies. In a second check, our DFT code repeats them for the crystal and most elements, but no free atom. Our own scripts combine and extrapolate runs with several cutoffs, k-meshes, boxes and frozen cores.", "caveats": ["The error is judged from the changes with the k-mesh and from tests against a second program. The cohesive energy's error also has an allowance for the free atoms, which is largest, and partly a guess, for an open d shell. Both errors leave out the RPA's own error.", "The RPA's orbitals, r²SCAN's and not PBEsol's, were chosen here partly because they matched measured energies and volumes slightly better, in tests that may have included this crystal."]}, "notes": ["VASP calculated the energy by the RPA, with exact exchange, on r²SCAN's orbitals, for the structure that r²SCAN+rVV10 relaxed, and moved no atom.", "The exact exchange has a correction for the frozen outer core of Ge, from separate runs with and without those shells in the valence.", "The error is judged from the changes with the k-mesh and from tests against a second program. The cohesive energy's error also has an allowance for the free atoms, which is largest, and partly a guess, for an open d shell. Both errors leave out the RPA's own error. Between two forms of one formula the elements cancel, which usually leaves an error of 0.01 to 0.025 eV per atom. The calculations went as far as 18 k-points for GeS₂, with reduced cutoffs on the finest mesh."], "structure": {"cell": {"a": 11.761, "b": 22.524, "c": 6.886}, "sites": [["Ge", "8a", 0, 0, 0], ["Ge", "16b", 0.1242, 0.1124, 0.2664], ["S", "16b", 0.0498, 0.4258, 0.3033], ["S", "16b", 0.0596, 0.3716, 0.8174], ["S", "16b", 0.0908, 0.2712, 0.4115]], "relaxed_in": "r²SCAN+rVV10", "starting_structure": "a calculated one from the Materials Project"}, "values": {"formation_energy_by_the_RPA_in_eV_per_atom": -0.42, "cohesive_energy_by_the_RPA_in_eV_per_atom": 3.53}, "notes_on_the_results": {"notes": ["Formation energy by the RPA: −0.42 ± 0.03 eV per atom, from Ge (space group Fd-3m) and orthorhombic S₈ (space group Fddd), whose energies were found beforehand. That form of S is over our size limit for this set-up of the RPA, so its energy is taken as that of rhombohedral S₆ (space group R-3), less the 40 meV per atom by which r²SCAN+rVV10 puts that above it. Solid Ge and S are as r²SCAN+rVV10 relaxed them.", "r²SCAN+rVV10 itself gives a formation energy of −0.393 eV per atom.", "Cohesive energy by the RPA: 3.53 ± 0.05 eV per atom, from free atoms, without zero-point motion. For comparison, it gives 3.87 for Ge and 2.73 for orthorhombic S₈, in eV per atom.", "r²SCAN+rVV10 itself gives a cohesive energy of 3.80 eV per atom. On the same structure as the RPA, exact exchange alone gives 1.9 eV per atom."], "on_the_method": {"uncertainty_of_the_calculation": {"formation energy": "0.03 eV per atom", "cohesive energy": "0.05 eV per atom"}}}, "run_times": {"this_calculation": ["Choice of k-meshes: 1 s on 4 vCPUs (AMD EPYC).", "VASP, r²SCAN ground state, 4 runs (18 atoms): from 58 s (18 k-points) to 4.3 min (6×6×6 k-mesh) on 16 vCPUs, summing to 8.9 min.", "VASP, RPA@r²SCAN total energy with its ground state (18 atoms, 3 k-points, 460 eV cutoff, all bands, 307 eV response cutoff): 4.8 h on 32 vCPUs (Intel Xeon).", "VASP, EXX@r²SCAN energy with its ground state, 2 runs (18 atoms, 3 k-points): 80 s to 2.3 min each on 16 vCPUs (Intel Xeon).", "VASP, RPA@r²SCAN total energy at reduced cutoffs with its ground state, 3 runs (18 atoms, 380 eV cutoff, bands to 220 eV, 150 eV response cutoff): from 8.0 min (3 k-points) to 2.4 h (18 k-points) on 32 vCPUs (AMD EPYC), summing to 3.1 h.", "Together these used 258 vCPU-hours."]}}